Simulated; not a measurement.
{"formula": "Li2PrNpO2Se2", "space_group": "P4mm", "property": "magnetic ground state among collinear orders", "method": {"name": "r²SCAN", "program": "our DFT code", "known_error": "On compounds of Ce, Yb and the actinides in our tests, it told rightly whether a magnet has a net moment or is an antiferromagnet in 29 of 41, and gave moments to 30 of 43 that have no magnetic order."}, "notes": ["The moments are spins alone, and a site's is that within a sphere whose radius is about 0.4 of its atom's shortest bond.", "Pr is calculated as trivalent, with its 4f electrons held in the core, so their moment and levels are left out. Its PAW file is pslibrary's, regenerated with an added f projector that was set by agreement with VASP.", "Pr's filled 4f level can really lie above the anions' bands, and narrow the gap greatly.", "A partly filled 5f shell has several states in r²SCAN, and a calculation can end in one that is up to 0.1 eV per atom above the lowest, with another gap and another ranking of the magnetic orders.", "The moments on neptunium are the spins alone, without the orbital moment, which opposes the spin and is usually as large or larger. The real moments on neptunium, and their order, may be quite different, or they may vanish.", "r²SCAN puts the filled 5f levels of neptunium too high and the empty ones too low, so the real gap may be much wider than r²SCAN's."], "caution": "Some of these results are doubtful; see the notes after them.", "structure": {"cell": {"a": 4.027, "c": 9.033}, "sites": [["Li", "2c", 0.5, 0, 0], ["Pr", "1a", 0, 0, 0.3689], ["Np", "1b", 0.5, 0.5, 0.6383], ["O", "2c", 0.5, 0, 0.5071], ["Se", "1a", 0, 0, 0.8317], ["Se", "1b", 0.5, 0.5, 0.1773]], "relaxed_in": "r²SCAN", "starting_structure": "a calculated one from the Open Quantum Materials Database"}, "values": {"magnetic_order_without_4f_moments": "antiferromagnetic", "kind_of_order_is_decided_in_this_method": true, "net_moment_without_4f_moments_μB_per_formula_unit": 0.0, "site_moments_without_4f_moments_μB": {"Np": [3.31, -3.31]}, "list_of_orders": [{"order": "the ground state's order (spins opposed in all of the Np–Np pairs at 4.03 Å and none at 9.03 Å)", "energy_meV_per_magnetic_atom": -3.3}, {"order": "spins opposed in all of the Np–Np pairs at 4.03 Å and all at 9.03 Å", "energy_meV_per_magnetic_atom": -3.2}, {"order": "spins opposed in half of the Np–Np pairs at 4.03 Å and all at 9.03 Å", "energy_meV_per_magnetic_atom": -0.2}, {"order": "spins opposed in half of the Np–Np pairs at 4.03 Å and none at 9.03 Å", "energy_meV_per_magnetic_atom": 0.0}, {"order": "parallel spins", "energy_meV_per_magnetic_atom": 0}]}, "ground_state": {"method": "r²SCAN", "program": "our DFT code", "energy_above_hull_meV_per_atom": 18}, "notes_on_the_results": {"notes": ["By their coarse meshes of k-points, the list's energies can be several meV off.", "Spins are opposed in all of the Np–Np pairs at 4.03 Å and in none at 5.69 Å. The spins form alternating (110) layers, 2.8 Å apart.", "This is the lowest state found from six collinear starts. The list's distances and energies, per Np, are from rougher runs with fewer k-points, on the structure relaxed from parallel spins. With the full k-points, and relaxed only where that promised a gain, this state lies 3.3 meV per Np below parallel spins. Relaxing this order promised next to no gain, so its structure is the one to which the parallel start relaxed. The list leaves out further states, from +0.1 up.", "Its bands and formation energy have no values with spin–orbit coupling, since VASP, which has to add it for this crystal, doesn't find our DFT code's gap, or its lack of one."]}}